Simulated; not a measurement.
{"formula": "Ta8CN7", "space_group": "Fm-3m", "property": "surface energy and work function", "of": {"face": "(1 0 0)", "terminations": ["Ta4N4, with Ta4CN3 at 2.20 Å beneath it as cut", "Ta4CN3, with Ta4N4 at 2.20 Å beneath it as cut"]}, "method": {"name": "r²SCAN on a slab", "program": "dft", "known_error": "In our r²SCAN tests, work functions were 0.2 eV too low on average and up to 0.7 (37 faces of 16 crystals), and five elements' mean surface energies within 21% of measurement; compounds' are untested."}, "notes": ["The surface stress is rough: in our test on one face of a metal, it went from 0.8 to 1.9 N/m with the mesh and the thickness.", "The cut breaks 41.2 Ta–Ta (3.03 to 3.21 Å), 18.0 Ta–N (2.20 to 2.27 Å) and 2.6 Ta–C (2.14 Å) bonds per nm², for the two new faces together.", "The slab's two sides differ, so its energy and stress are their means, and any pair of numbers is in the order of the terminations.", "The slab is bare and stoichiometric. A learned potential (PET-OMat) chose its cut and starting positions, from which r²SCAN relaxed it, with its middle held. A reconstruction may have been missed, and no other thickness was tried.", "The values leave out spin–orbit coupling."], "caution": "Some of these results are doubtful; see the notes after them.", "values": {"mean_surface_energy_J_per_m2": null, "work_function_eV": [2.93, 3.12], "mean_tensile_surface_stress_averaged_over_directions_N_per_m": 8.0, "outer_atoms_move_out_from_slab_middle_A": [{"Ta": {"least": -0.24, "greatest": -0.06}, "N": 0.2}, {"Ta": -0.13, "C": 0.33, "N": 0.15}]}, "structure": {"cell": {"a": 8.817}, "sites": [["Ta", "8c", 0.25, 0.25, 0.25], ["Ta", "24e", 0.2426, 0, 0], ["C", "4a", 0, 0, 0], ["N", "4b", 0.5, 0.5, 0.5], ["N", "24d", 0, 0.25, 0.25]], "relaxed_in": "r²SCAN", "starting_structure": "an ordered model of a disordered alloy, made by putting other elements into a structure from the Materials Project or the Crystallography Open Database and relaxing it with the learned potential PET-OMat", "slab": {"atoms": 48, "thickness_A": 13.2, "surface_cell": {"a": 6.23, "b": 6.23, "gamma": 90.0}}}, "ground_state": {"method": "r²SCAN", "program": "dft", "energy_above_hull_meV_per_atom": 325, "magnetic_order": "none"}, "notes_on_the_results": {"notes": ["Relaxed in a learned potential, the crystal would itself distort in this face's cell. That may have lowered the surface energy by up to 0.27 J/m², so it isn't given as a value. The slab's free planes may have distorted too, so its other values are less sure.", "The final run, on a finer mesh than the relaxation's, leaves forces of up to 0.11 eV/Å, so the moves are rough."]}, "run_times": {"this_property": ["The learned potential PET-OMat, first guess at the structure, which DFT may not use (16 atoms): 13 s on 4 vCPUs (AMD EPYC).", "The learned potential PET-OMat, screening and relaxations of candidate slabs, 3 runs (at most 112 atoms): from 60 s (1 face) to 3.6 min (8 faces) on 16 vCPUs (AMD EPYC), summing to 6.0 min.", "r²SCAN relaxation in a fixed cell, 5 runs (cell with vacuum): from 38 s (48 atoms, 36 k-points, 8 steps) to 4.0 min (64 atoms, 24 k-points, 11 steps) on 16 vCPUs (AMD EPYC), summing to 8.7 min.", "r²SCAN single point, 7 runs: from 25 s (48 atoms, 81 k-points, cell with vacuum) to 2.9 min (64 atoms, 54 k-points, cell with vacuum) on 16 vCPUs (AMD EPYC), summing to 7.8 min.", "r²SCAN single point, 2 runs (16 atoms): 57 s (1,053 k-points) and 75 s (1,215 k-points) on 4 vCPUs (AMD EPYC).", "Together these used 6.2 vCPU-hours.", "These runs were for 5 cuts of its faces together."]}}